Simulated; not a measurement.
{"formula": "Ba4Ta2O9", "space_group": "P6_3/m", "property": "Seebeck coefficient against doping and temperature", "of": {"carriers": "electrons"}, "method": {"name": "Boltzmann equation at a constant relaxation time, on r²SCAN's bands with spin–orbit coupling", "program": "The DFT code and BoltzTraP2 26.3.1", "known_error": "In our only tests with gaps over 1 eV in r²SCAN, on three oxides and TiCoSb, whose gaps reach 2.2 eV, it fell short of all 14 measured coefficients, typically by a third. Our checks add no k-points between the lines that a note describes, so a value can occasionally be off by several times what they show, above all where many bands cross near an edge, as in a supercell."}, "notes": ["Each mass is that of one parabolic band with as many electrons and the same conductivity or Seebeck coefficient.", "The values without an axis are for grains of all orientations side by side.", "While one sign of carrier conducts, the coefficient depends on how the relaxation time changes with energy, and not on its length. The second set of values has scattering in proportion to the density of states, which in doped crystals missed measurements by more, nearly always falling short, and sometimes had the wrong sign.", "The highest power factor is sought among the dopings of 10¹⁷ to 10²¹ per cm³ that give the coefficient the carriers' own sign, and leave the Fermi level within 0.5 eV of the gap.", "Doping only moves the Fermi level in the static crystal's bands, which is crude at 10²¹ per cm³. Phonon drag and polarons are left out, and whether the crystal can be so doped or so heated isn't calculated.", "The remaining notes are on the crystal's structure and ground state.", "In a wide-gap oxide of Ti, V, Nb, Ta, Mo or W, the gap in r²SCAN is typically 0 to 15% below the measured edge of absorption, by our tests."], "structure": {"cell": {"a": 6.095, "c": 16.527}, "sites": [["Ba", "2a", 0, 0, 0.25], ["Ba", "2b", 0, 0, 0], ["Ba", "4f", "1/3", "2/3", 0.1336], ["Ta", "4f", "1/3", "2/3", 0.6596], ["O", "6h", 0.4739, 0.046, 0.25], ["O", "12i", 0.1089, 0.3562, 0.6084]], "relaxed_in": "r²SCAN", "starting_structure": "a calculated one from the Materials Project"}, "values": {"net_doping_per_cm3": [1e+18, 1e+19, 1e+20, 1e+21], "seebeck_coefficient_microvolt_per_K": {"300 K": [-609, -411, -221, -64], "600 K": [-694, -496, -299, -117], "900 K": [-740, -541, -344, -153]}, "seebeck_coefficient_with_scattering_by_density_of_states_microvolt_per_K": {"300 K": [-552, -355, -168, -13], "600 K": [-636, -438, -242, -61], "900 K": [-686, -488, -291, -102]}, "seebeck_coefficient_by_axis_microvolt_per_K": {"a": {"300 K": [-609, -411, -220, -60], "600 K": [-690, -492, -295, -110], "900 K": [-736, -538, -341, -151]}, "c": {"300 K": [-608, -411, -221, -72], "600 K": [-701, -503, -307, -128], "900 K": [-746, -548, -350, null]}}, "conductivity_over_relaxation_time_1e18_per_ohm_m_s": {"300 K": [0.027, 0.27, 2.7, 22], "600 K": [0.021, 0.21, 2.1, 16], "900 K": [0.016, 0.16, 1.5, 13]}, "conductivity_over_relaxation_time_by_axis_1e18_per_ohm_m_s": {"a": {"300 K": [0.027, 0.27, 2.7, 22], "600 K": [0.021, 0.21, 2.1, 16], "900 K": [0.015, 0.15, 1.5, 12]}, "c": {"300 K": [0.026, 0.26, 2.6, 21], "600 K": [0.021, 0.21, 2.1, 17], "900 K": [0.016, 0.16, 1.6, null]}}, "fermi_level_above_the_conduction_band_bottom_eV": {"300 K": [-0.12, -0.06, 0.01, 0.13], "600 K": [-0.3, -0.18, -0.06, 0.1], "900 K": [-0.51, -0.33, -0.15, 0.06]}, "conductivity_mass_in_electron_masses": {"300 K": [1.0, 1.0, 1.1, 1.3], "600 K": [1.3, 1.3, 1.4, 1.7], "900 K": [1.8, 1.8, 1.8, 2.2]}, "seebeck_mass_in_electron_masses": {"300 K": [2.4, 2.4, 2.5, 2.2], "600 K": [2.4, 2.4, 2.3, 2.2], "900 K": [2.2, 2.2, 2.2, 2.1]}, "highest_power_factor_over_relaxation_time_1e10_W_per_m_K2_s": {"300 K": 15, "600 K": 26, "900 K": 31}, "doping_at_that_power_factor_per_cm3": {"300 K": 3e+20, "600 K": 4e+20, "900 K": 7e+20}, "seebeck_coefficient_at_that_power_factor_microvolt_per_K": {"300 K": -147, "600 K": -177, "900 K": -187}, "gap_of_these_bands_eV": 4.58}, "ground_state": {"method": "r²SCAN", "program": "dft", "energy_above_hull_meV_per_atom": 0, "magnetic_order": "none"}, "notes_on_the_results": {"notes": ["The bands have a gap of 4.58 eV, against a gap of 4.59 eV without spin–orbit coupling.", "The sums count the calculated bands' states within 1.2 eV of the band edges, with BoltzTraP2's limit on the Fermi function's argument (fd._FD_XMAX) set to 60. For the second set, our script finds the mean squared velocity at each energy in bins of 0.005 meV, on up to eight randomly shifted k-meshes.", "BoltzTraP2 interpolated the bands from 140 k-points that symmetry leaves distinct, and misses further points near the edges by about 2 meV. The crystal's lattice planes lie up to 16.5 Å apart, so each k-point near a band edge was put on a line of 12 across the zone, at right angles to those planes. As a check, the sums were repeated with lines of half as many, and with a Fourier series that is smoother from one line to the next, each time with other random shifts. That changes the given tables of Seebeck coefficients and conductivities by 5% or less, with a coefficient's size taken as at least 86 μV/K and at most 500. Any that it changes by over 5%, or doesn't give, is null, as is an axis's coefficient wherever its conductivity is. So is any mass or power factor that rests on one, or itself changes by over 10%, or whose best doping isn't settled."]}, "run_times": {"this_property": ["r²SCAN+SOC single point with band energies, 4 runs (30 atoms, 32 k-points): from 32 s (bands at 16 k-points) to 1.9 min (bands at 95 k-points) on 16 vCPUs, summing to 4.8 min.", "BoltzTraP2, band interpolation and Boltzmann transport, 3 runs (30 atoms, 34 bands): from 29 s to 33 s (both of those: 140 irreducible k-points) on 4 vCPUs (AMD EPYC), summing to 93 s.", "Together these used 82 vCPU-minutes."]}}